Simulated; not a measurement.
{"formula": "Cd4OF6", "space_group": "P4_2/nmc", "property": "infrared spectrum", "method": {"name": "r²SCAN, from the harmonic vibrations at Γ and the Born charges", "program": "dft", "known_error": "In our tests of r²SCAN on 200 measured infrared and Raman lines of 41 crystals, half of the frequencies were within 1.6% and nine in ten within 7%, soft ones worst, but no intensity was compared with a measurement."}, "notes": ["By symmetry, the optical modes are 4A1g + 6B1g + 2B2g + 9Eg, seen in Raman spectra alone; 5A2u + 8Eu, seen in infrared spectra alone; and 2A1u + 3A2g + 3B1u + 4B2u, seen in neither.", "Only a few kinds of bond are examined in naming a mode's motion, so it may also stretch others.", "The lines are at their harmonic, transverse frequencies. Stability away from Γ wasn't calculated. Intensities are areas, averaged over directions and for a mole of the formula as it's written. A relative one has the largest as 100, and is null where symmetry forbids the line. Brackets give the direction of the field that is absorbed. Only the main shares of the kinetic energy are given.", "The remaining notes are on the crystal's structure and ground state.", "The gap of an oxide of Zn, Cd, In or tetravalent Sn in r²SCAN is often half the real one."], "caution": "The crystal's structure or ground state is in some doubt; see the notes after the results.", "structure": {"origin_choice": 2, "cell": {"a": 7.508, "c": 5.411}, "sites": [["Cd", "8g", 0.25, 0.002, 0.053], ["O", "2a", 0.75, 0.25, 0.75], ["F", "4d", 0.25, 0.25, 0.3232], ["F", "8f", 0.5372, 0.4628, 0.25]], "relaxed_in": "r²SCAN", "starting_structure": "a measured one from the Crystallography Open Database"}, "values": {"infrared_active_lines": 13, "strongest_line_cm-1": 230, "its_intensity_km_per_mol": 879, "total_intensity_km_per_mol": 2647, "highest_polar_longitudinal_frequency_cm-1": 513, "lines": [{"frequency_cm-1": 77, "symmetry": "Eg", "relative_intensity": null, "raman_active": true, "kinetic_energy": "Cd 93%"}, {"frequency_cm-1": 77, "symmetry": "A1u", "relative_intensity": null, "raman_active": false, "kinetic_energy": "Cd 87%"}, {"frequency_cm-1": 77, "symmetry": "B1u", "relative_intensity": null, "raman_active": false, "kinetic_energy": "Cd 95%"}, {"frequency_cm-1": 95, "symmetry": "Eu (⊥ c)", "relative_intensity": 0, "raman_active": false, "kinetic_energy": "Cd 89%"}, {"frequency_cm-1": 95, "symmetry": "A2g", "relative_intensity": null, "raman_active": false, "kinetic_energy": "Cd 97%"}, {"frequency_cm-1": 101, "symmetry": "A1g", "relative_intensity": null, "raman_active": true, "kinetic_energy": "Cd 85%"}, {"frequency_cm-1": 107, "symmetry": "B1g", "relative_intensity": null, "raman_active": true, "kinetic_energy": "Cd 96%"}, {"frequency_cm-1": 110, "symmetry": "Eu (⊥ c)", "relative_intensity": 10, "raman_active": false, "kinetic_energy": "Cd 66%, F 33%"}, {"frequency_cm-1": 114, "symmetry": "Eg", "relative_intensity": null, "raman_active": true, "kinetic_energy": "Cd 89%"}, {"frequency_cm-1": 127, "symmetry": "B1g", "relative_intensity": null, "raman_active": true, "kinetic_energy": "Cd 91%"}, {"frequency_cm-1": 139, "symmetry": "Eg", "relative_intensity": null, "raman_active": true, "kinetic_energy": "Cd 66%, F 34%"}, {"frequency_cm-1": 148, "symmetry": "A2u (∥ c)", "relative_intensity": 4, "raman_active": false, "kinetic_energy": "Cd 75%, F 22%"}, {"frequency_cm-1": 149, "symmetry": "B1u", "relative_intensity": null, "raman_active": false, "kinetic_energy": "F 100%"}, {"frequency_cm-1": 149, "symmetry": "B2u", "relative_intensity": null, "raman_active": false, "kinetic_energy": "Cd 96%"}, {"frequency_cm-1": 151, "symmetry": "Eu (⊥ c)", "relative_intensity": 5, "raman_active": false, "kinetic_energy": "F 68%, Cd 29%"}, {"frequency_cm-1": 153, "symmetry": "A2u (∥ c)", "relative_intensity": 9, "raman_active": false, "kinetic_energy": "F 91%", "motion": "stretches Cd–F"}, {"frequency_cm-1": 164, "symmetry": "Eg", "relative_intensity": null, "raman_active": true, "kinetic_energy": "F 67%, Cd 32%"}, {"frequency_cm-1": 172, "symmetry": "A1g", "relative_intensity": null, "raman_active": true, "kinetic_energy": "F 56%, Cd 44%"}, {"frequency_cm-1": 172, "symmetry": "B2g", "relative_intensity": null, "raman_active": true, "kinetic_energy": "Cd 70%, F 30%"}, {"frequency_cm-1": 198, "symmetry": "B2g", "relative_intensity": null, "raman_active": true, "kinetic_energy": "F 70%, Cd 30%"}, {"frequency_cm-1": 199, "symmetry": "Eg", "relative_intensity": null, "raman_active": true, "kinetic_energy": "F 96%", "motion": "stretches Cd–F"}, {"frequency_cm-1": 204, "symmetry": "B2u", "relative_intensity": null, "raman_active": false, "kinetic_energy": "Cd 92%"}, {"frequency_cm-1": 205, "symmetry": "Eu (⊥ c)", "relative_intensity": 23, "raman_active": false, "kinetic_energy": "F 84%", "motion": "stretches Cd–F"}, {"frequency_cm-1": 214, "symmetry": "A2g", "relative_intensity": null, "raman_active": false, "kinetic_energy": "F 100%", "motion": "stretches Cd–F"}, {"frequency_cm-1": 218, "symmetry": "A1u", "relative_intensity": null, "raman_active": false, "kinetic_energy": "F 87%", "motion": "stretches Cd–F"}, {"frequency_cm-1": 224, "symmetry": "B1g", "relative_intensity": null, "raman_active": true, "kinetic_energy": "F 97%"}, {"frequency_cm-1": 227, "symmetry": "A1g", "relative_intensity": null, "raman_active": true, "kinetic_energy": "F 74%, Cd 26%"}, {"frequency_cm-1": 230, "symmetry": "Eu (⊥ c)", "relative_intensity": 100, "raman_active": false, "kinetic_energy": "F 86%", "motion": "stretches Cd–F"}, {"frequency_cm-1": 234, "symmetry": "A2u (∥ c)", "relative_intensity": 43, "raman_active": false, "kinetic_energy": "F 71%, Cd 25%", "motion": "stretches Cd–F"}, {"frequency_cm-1": 251, "symmetry": "A1g", "relative_intensity": null, "raman_active": true, "kinetic_energy": "F 55%, Cd 45%", "motion": "stretches Cd–F"}, {"frequency_cm-1": 267, "symmetry": "Eu (⊥ c)", "relative_intensity": 22, "raman_active": false, "kinetic_energy": "F 95%", "motion": "stretches Cd–F"}, {"frequency_cm-1": 267, "symmetry": "Eg", "relative_intensity": null, "raman_active": true, "kinetic_energy": "F 95%", "motion": "stretches Cd–F"}, {"frequency_cm-1": 295, "symmetry": "B2u", "relative_intensity": null, "raman_active": false, "kinetic_energy": "F 95%", "motion": "stretches Cd–F"}, {"frequency_cm-1": 296, "symmetry": "B1u", "relative_intensity": null, "raman_active": false, "kinetic_energy": "F 95%", "motion": "stretches Cd–F"}, {"frequency_cm-1": 324, "symmetry": "Eg", "relative_intensity": null, "raman_active": true, "kinetic_energy": "F 97%", "motion": "stretches Cd–F"}, {"frequency_cm-1": 331, "symmetry": "B1g", "relative_intensity": null, "raman_active": true, "kinetic_energy": "F 75%, O 20%", "motion": "stretches Cd–F"}, {"frequency_cm-1": 336, "symmetry": "A2g", "relative_intensity": null, "raman_active": false, "kinetic_energy": "F 98%", "motion": "stretches Cd–F"}, {"frequency_cm-1": 340, "symmetry": "A2u (∥ c)", "relative_intensity": 36, "raman_active": false, "kinetic_energy": "F 68%, O 26%", "motion": "stretches Cd–F"}, {"frequency_cm-1": 384, "symmetry": "B1g", "relative_intensity": null, "raman_active": true, "kinetic_energy": "F 81%", "motion": "stretches Cd–F"}, {"frequency_cm-1": 389, "symmetry": "B2u", "relative_intensity": null, "raman_active": false, "kinetic_energy": "F 93%", "motion": "stretches Cd–F"}, {"frequency_cm-1": 404, "symmetry": "Eg", "relative_intensity": null, "raman_active": true, "kinetic_energy": "F 94%", "motion": "stretches Cd–F"}, {"frequency_cm-1": 405, "symmetry": "Eu (⊥ c)", "relative_intensity": 8, "raman_active": false, "kinetic_energy": "F 95%", "motion": "stretches Cd–F"}, {"frequency_cm-1": 410, "symmetry": "A2u (∥ c)", "relative_intensity": 3, "raman_active": false, "kinetic_energy": "O 63%, F 28%", "motion": "stretches Cd–O"}, {"frequency_cm-1": 416, "symmetry": "B1g", "relative_intensity": null, "raman_active": true, "kinetic_energy": "O 56%, F 42%", "motion": "stretches Cd–O and Cd–F"}, {"frequency_cm-1": 481, "symmetry": "Eu (⊥ c)", "relative_intensity": 37, "raman_active": false, "kinetic_energy": "O 87%", "motion": "stretches Cd–O"}, {"frequency_cm-1": 490, "symmetry": "Eg", "relative_intensity": null, "raman_active": true, "kinetic_energy": "O 91%", "motion": "stretches Cd–O"}]}, "ground_state": {"method": "r²SCAN", "program": "dft", "energy_above_hull_meV_per_atom": 0, "magnetic_order": "none"}, "notes_on_the_results": {"notes": ["The Born charges, as means over directions and each element's atoms, are 2.34 for Cd, −1.72 for O and −1.28 for F.", "The remaining notes are on the crystal's structure and ground state.", "Learned potentials relaxed some other structures of this formula and put them higher, and DFT didn't calculate them, so one may still be lower."]}, "run_times": {"this_property": ["r²SCAN DFPT Γ-point phonons, permittivity and Born charges with their ground state (22 atoms, 48 k-points, further k-points of its own for the field's response): 4.7 min on 4 vCPUs (Intel Xeon 6975P-C)."]}}